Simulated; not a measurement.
{"formula": "PtInAl", "space_group": "Pnma", "property": "relaxed structure and formation energy", "method": {"name": "r²SCAN", "program": "our DFT code", "known_error": "On alloys and other crystals with few anions or none in our tests, it missed measured formation enthalpies by 0.05 eV per atom and volumes by 1.5% on average. Its competing phases and elements may have used any of our builds. Put on one zero, their energies agreed within 0.13 meV per atom in nine of ten, but about one magnetic run in fifty ended in another state."}, "notes": ["A learned potential took the relaxation's first steps, and DFT finished it. No distortion of lower symmetry was looked for, except any that an order of spins or orbitals brings, so the crystal may be unstable against one.", "The values with spin–orbit coupling rest on a further run, with no atom moved. All the others leave it out. In our tests on six compounds, our DFT code and VASP differed by 0.01 eV per atom on average in the coupling's effect on the formation energy.", "The hull is built from a list of measured and predicted phases of these elements, in the same method. Most of those were relaxed by a learned potential and then loosely by DFT, which in a few left the potential's cell as it was.", "In our tests the cohesive energies of 22 transition metals missed by 0.4 eV per atom on average, and a compound carries its elements' errors in proportion.", "The states at the Fermi level are averaged over about 0.1 eV.", "The formation energy is relative to fcc Pt, tetragonal In and fcc Al.", "Our list of phases has no other structure of this formula, so none was compared."], "structure": {"cell": {"a": 6.568, "b": 3.952, "c": 8.187}, "sites": [["Pt", "4c", 0.2283, 0.25, 0.1385], ["In", "4c", 0.4551, 0.25, 0.8381], ["Al", "4c", 0.3587, 0.25, 0.4474]], "relaxed_in": "r²SCAN", "before_relaxation": {"source": "a calculated one from the Alexandria database", "space_group": "Pnma", "cell": {"a": 6.719, "b": 3.948, "c": 8.203}, "sites": [["Pt", "4c", 0.2289, 0.25, 0.1352], ["In", "4c", 0.4569, 0.25, 0.8372], ["Al", "4c", 0.3612, 0.25, 0.4431]]}}, "values": {"formation_energy_eV_per_atom": -0.709, "energy_above_hull_meV_per_atom": 97, "cohesive_energy_eV_per_atom": 4.6, "band_gap_eV": 0.0, "states_at_fermi_level_per_eV_per_atom": 0.34, "unenhanced_sommerfeld_coefficient_mJ_per_K2_per_mol_of_atoms": 0.81, "density_g_per_cm3": 10.53, "volume_Å3_per_atom": 17.71, "magnetic_order": "none", "formation_energy_with_spin_orbit_eV_per_atom": -0.694, "band_gap_with_spin_orbit_eV": 0.0, "states_at_fermi_level_with_spin_orbit_per_eV_per_atom": 0.35, "dimensions_of_bonding": 3, "is_polar": false, "nearest_neighbours_Å": {"Pt–Al": 2.53, "Pt–In": 2.83}, "neighbours": {"Pt": "4 Al (1 at 2.53, 2 at 2.58 and 1 at 2.67 Å) and 5 In (2 at 2.83 and 3 at 2.88 Å)", "In": "5 Pt (2 at 2.83 and 3 at 2.88 Å), 6 Al at 2.99 to 3.30 Å and 2 In at 3.36 Å", "Al": "4 Pt (1 at 2.53, 2 at 2.58 and 1 at 2.67 Å), 2 Al at 2.84 Å and 6 In at 2.99 to 3.30 Å [distorted cuboctahedron]"}, "shortest_distances_of_other_pairs_Å": {"Pt–Pt": 3.76}, "lowest_mixture_of_other_formulas": [{"formula": "Pt2Al3", "space_group": "P-3m1", "share_of_atoms": 0.556, "formation_energy_eV_per_atom": -1.083, "structure_is_from": "the Materials Project"}, {"formula": "PtIn4", "space_group": "R-3m", "share_of_atoms": 0.278, "formation_energy_eV_per_atom": -0.373, "structure_is_from": "our own calculations"}, {"formula": "PtIn2", "space_group": "Fm-3m", "share_of_atoms": 0.167, "formation_energy_eV_per_atom": -0.608, "structure_is_from": "the Materials Project"}], "energy_above_that_mixture_meV_per_atom": 97}, "notes_on_the_results": {"notes": ["No lower state came from starting with parallel spins."]}, "run_times": {"relaxation_and_ground_state": ["The learned potential PET-MAD, first guess at the structure, which DFT may not use (12 atoms): 17 s on 4 vCPUs (AMD EPYC).", "Our DFT code, r²SCAN single point, 4 runs (12 atoms): from 17 s (54 k-points, spin-polarised) to 36 s (168 k-points, spin-polarised, light settings) on 4 vCPUs (Intel Xeon), summing to 1.7 min.", "Our DFT code, r²SCAN single point (12 atoms, 420 k-points): 5 s on 16 vCPUs (AMD EPYC).", "Our DFT code, r²SCAN relaxation, 2 runs (12 atoms, 7 steps): 10 s (168 k-points) and 12 s (420 k-points) on 16 vCPUs (AMD EPYC).", "Our DFT code, r²SCAN single point with band energies (12 atoms, 200 k-points, bands at 210 k-points): 7 s on 16 vCPUs (AMD EPYC).", "Our DFT code, r²SCAN single point with density of states (12 atoms, 108 k-points, 864-point k-mesh for the density of states): 20 s on 16 vCPUs (Intel Xeon).", "Our DFT code, r²SCAN+SOC single point with density of states (12 atoms, 108 k-points, 864-point k-mesh for the density of states): 23 s on 16 vCPUs (AMD EPYC).", "Together these used 29 vCPU-minutes."]}}